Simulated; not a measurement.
{"formula": "Sr2Fe2Si2C", "space_group": "C2/m", "property": "altermagnetism and spin splitting", "method": {"name": "r²SCAN", "program": "dft", "known_error": "Its classing of a given order agreed with a second analysis for all 137 antiferromagnets in our tests, so it is as sure as the calculated order and structure."}, "notes": ["The remaining notes are on the crystal's structure and ground state.", "r²SCAN puts the magnetic metals Cr, Fe and Co too low in energy beside many of their compounds, so one that has been made can seem unstable, most of all where that element is among its competing phases.", "r²SCAN can give a metal moments that are too large, or that the real one lacks, and can choose the wrong order."], "values": {"is_altermagnet": false, "largest_spin_moment_within_a_sphere_μB": 1.26}, "structure": {"cell": {"a": 11.116, "b": 4.065, "c": 7.305, "beta": 127.08}, "sites": [["Sr", "4i", 0.4416, 0, 0.6931], ["Fe", "4i", 0.1855, 0, 0.0775], ["Si", "4i", 0.2001, 0, 0.7766], ["C", "2a", 0, 0, 0]], "relaxed_in": "r²SCAN", "starting_structure": "a calculated one, made by putting other elements into a structure from the Materials Project or the Crystallography Open Database and relaxing it with the learned potential PET-OMat"}, "ground_state": {"method": "r²SCAN", "program": "dft", "energy_above_hull_meV_per_atom": 106, "magnetic_order": "antiferromagnetic"}, "notes_on_the_results": {"notes": ["In the calculated order, spins are opposed in all of the Fe–Fe pairs at 3.07 Å and in all at 3.56 Å. The real crystal's pattern can be another.", "It isn't an altermagnet, since an inversion takes one spin's atoms to the other's, which makes the two spins' bands the same at every k-point. None of the orders that were searched is one."]}}